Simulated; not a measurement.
{"title": "HF breaking the Si–C back bond of (*C)₃Si(OH), on 4H-SiC(0001), with one OH on each top Si atom", "sort": "cleavage of a back bond", "process": "chemical etching, by neutral molecules or atoms in a vacuum, with no ions, light or solvent", "equation": "(*C)₃Si(OH) + HF(g) → (*C)₂SiF(OH) + *CH", "notation": "A star marks an atom that is bound to the rest of the solid, a dot a dangling bond, and (g) one molecule or atom in the gas.", "surface": "4H-SiC(0001), with one OH on each top Si atom.", "molecules": ["HF, hydrogen fluoride"], "series": [{"series": "A molecule breaks one of a surface atom's bonds (the proton's relay: none; the surface: 4H-SiC(0001), with one OH on each top Si atom; the site: 1; the bond: to *C (a back bond); the atom's end groups: (OH); the atom's bonds to the solid: 3)", "what_changes": "the etchant", "here": "HF"}, {"series": "A molecule breaks one of a surface atom's bonds (the etchant: HF; the surface: 4H-SiC(0001), with one OH on each top Si atom; the site: 1; the bond: to *C (a back bond); the atom's end groups: (OH); the atom's bonds to the solid: 3)", "what_changes": "the proton's relay", "here": "none"}, {"series": "A molecule breaks one of a surface atom's bonds (the etchant: HF; the proton's relay: none; the atom's end groups: (OH); the atom's bonds to the solid: 3; the kind of bond: one to the solid)", "what_changes": "the surface and its site, and where an atom has unlike bonds the one that breaks", "here": "4H-SiC(0001), with one OH on each top Si atom; site 1; (*C)₃Si(OH); bond to *C (a back bond)"}], "method": {"slab": "The slab was cut from the bulk crystal, with 4 bilayers and an H-capped back. The lowest bilayer and its H are held. The best arrangements from annealing with the learned potential PET-MAD-S were at most 0.01 eV lower in DFT. For this record DFT relaxed all but the 36 held atoms of the slab's 132 (Si₄₈C₄₈H₂₄O₁₂), in a periodic cell of 10.65 by 10.65 Å at 120° (0.98 nm²) that is 27.5 Å high. The cell's sides and the held atoms' places were set beforehand, with our DFT code, another plane-wave PAW code.", "dft": "Plane-wave PAW DFT in VASP 6.6.1, with a cutoff of 500 eV, the Γ point alone, Gaussian smearing of 0.01 eV and a dipole correction. Each gas is one molecule in a box, at the same cutoff. The PAW datasets are VASP's C_GW_new, F_GW_new, H_GW, O_GW_new and Si, whose projectors are applied in real space on slabs. Structures were converged on r²SCAN+rVV10's own forces, to 0.03 eV/Å unless a doubt says otherwise, by our optimiser, in which a learned potential only chooses the next point. Each energy is then a single point from a fresh start, with its total moment held at a whole number. Where a closed shell on a slab had orbitals that polarise easily, or a narrow gap, a start with opposed moments was tried too, and a triplet if that won, if the gap was narrow or, in r²SCAN+rVV10, if one atom had filled and empty levels close together. A molecule with a small gap was tried at other total moments. Other methods began from r²SCAN+rVV10's moments, and on a slab kept an open shell's total. The lowest state is given, and that search can miss a lower one. The values in HSE06-D3(BJ), rev-vdW-DF2 and RPBE are such single points on r²SCAN+rVV10's structures, and not those methods' own minima or saddles. RPBE has no dispersion term, so can put a state that dispersion binds, as it does a large adsorbed molecule, far too high. Short launches in RPBE start each run, seed its spins, and print the charges of r²SCAN+rVV10's orbitals, which they then hold still. Their energies and forces, of which VASP can warn, aren't used. HSE06's exact exchange is on VASP's coarser grid (PRECFOCK = Fast), which by an estimate puts about 1% of such cases off by 0.02 to 0.05 eV, or over 10% of a small value.", "search": "Paths were searched with the potential PET-MAD (PET-MAD-S 1.6, learned from r²SCAN without spin), with D3(BJ) added. From 3 choices of reacting atoms it relaxed 190 poses with the bonds half made, tried to climb from 19 of them to saddles, and drove the bonds from 16 other starts, and found 21 paths, repeats included. 6 of the lowest paths were then tried in DFT. Each saddle has a negative curvature in DFT, and was followed down on both sides. A lower path, or another reaction altogether, may exist. Any barrier between the gas and the path's start wasn't searched for in DFT. Beside those counts, a second search from 33 new starts, with another learned potential, offered DFT one further path. The lowest product was also sought by a second search, from new starts. ", "zero_point_terms": "They are harmonic, from the vibrations of 11 atoms at and around the reacting bonds, with all the others held. DFT's are from central differences of 0.03 Å, which soften the turning of an X–H, so that a free H₂'s or HF's reads up to about 200i cm⁻¹. "}, "known_errors": ["Where 17 saddles from the same search were set against experiments, mostly for small molecules on silicon and metals, r²SCAN+rVV10's energy from the gas was off by 0.38 eV on average (70% of their mean size), and too low in 16. Against seven measured activation energies of eliminations from silanes, halodisilanes and germanes in the gas, r²SCAN+rVV10 with zero-point terms was off by 0.18 eV on average (8%), and missed our mark on the changes between like reactions (0.28 eV off, or about 100% of their mean size). On those molecules ωB97M-V (7%) and CCSD(T) (5%) met our marks. The highest step of one atom's removal didn't predict the measured activation energies of eight whole etches of Si and SiO₂, and missed our mark. Three of those, all by halogens or their atoms, had a stage for which no path to a stable product was found, and the other five were off by 0.8 eV on average (about 80%). These checks, and any counts of repeated searches, are from calculations in our DFT code, another code. The quickest 26 of 28 steps that were searched afresh in both codes had the same sort of outcome, though in one a search found only a part of the path. Their r²SCAN+rVV10 barriers and other energies differed by a mean 0.018 eV (under 2%), and by at most 0.05 eV but for two reaction energies (0.13 and 0.28 eV), whose searches probably found different products. The other 2 weren't compared.", "In a random 44 steps with a whole barrier, a harder search from another seed moved that by a mean 0.04 eV (3%), and lowered no highest saddle by over 0.05 eV, but in two it found only a barrier 0.3 or 0.5 eV (5 or 48%) higher. Of eight with a partial or stray path, it lowered one by 1.05 eV (75% of those barriers' mean). Of 11 with no barrier, it gave a saddle in one. ", "Energies are electronic ones, extrapolated to no smearing, with no zero-point, thermal or entropy terms and no spin–orbit coupling. They hold for this slab and coverage, and the slab's size wasn't varied for this case."], "doubts": ["The full, ordered layer is an idealised ending. It ends on a hexagonally stacked bilayer, which is one of this polytype's two sorts of terrace."], "reacting_bonds": {"mechanism_searched": "The reacting Si atom gains F, and the C atom from which it parts gains H.", "site_and_mechanism": "directly", "bonds_to_form": ["Si85–F133", "C82–H134"], "bonds_to_break": ["F133–H134", "Si85–C82"]}, "outcome": "Two saddles were found on the path. On the way other bonds change, and later change back (in intermediate 1, O109–H134 formed). A proton is held on the way by the surface's own O, so the surface helps this path as a base or a relay would. The proton goes by way of an OH on the reacting atom itself. ", "values": [{"quantity": "barrier", "definition": "The energy of saddle 2 less that of the adsorbed complex. It's the path's largest rise from a minimum to a later saddle. The path itself starts 0.21 eV above the latter, and no barrier between those two was calculated.", "eV": {"r²SCAN+rVV10": 3.0, "HSE06-D3(BJ)": 3.13, "rev-vdW-DF2": 3.08, "RPBE": 3.58}, "agreement": "The slab's 3 methods with dispersion span 0.13 eV, or 4% of r²SCAN+rVV10's value.", "zero_point_term_to_add_eV": {"r²SCAN+rVV10": -0.09}}, {"quantity": "saddle's energy from the gas", "definition": "The energy of saddle 2 less that of the reactants apart. It's negative where the saddle lies below the gas's level.", "eV": {"r²SCAN+rVV10": 2.46, "HSE06-D3(BJ)": 2.65, "rev-vdW-DF2": 2.58, "RPBE": 3.4}, "agreement": "The slab's 3 methods with dispersion agree on the sign, and span 0.19 eV, or 8% of r²SCAN+rVV10's value. RPBE, without dispersion, has the same sign as r²SCAN+rVV10.", "zero_point_term_to_add_eV": {"r²SCAN+rVV10": -0.01}}, {"quantity": "reverse barrier", "definition": "The energy of saddle 2 less that of the path's end. It's the largest such rise on the way back from the path's end.", "eV": {"r²SCAN+rVV10": 0.93, "HSE06-D3(BJ)": 0.89, "rev-vdW-DF2": 0.87, "RPBE": 0.89}, "agreement": "The slab's 3 methods with dispersion span 0.06 eV, or 6% of r²SCAN+rVV10's value.", "zero_point_term_to_add_eV": {"r²SCAN+rVV10": -0.11}}, {"quantity": "adsorption energy", "definition": "The energy of the adsorbed complex less that of the reactants apart. It's negative where the gas binds, before it reacts. Only places near the reacting sites were searched.", "eV": {"r²SCAN+rVV10": -0.54, "HSE06-D3(BJ)": -0.48, "rev-vdW-DF2": -0.5, "RPBE": -0.18}, "agreement": "The slab's 3 methods with dispersion agree on the sign, and span 0.06 eV, or 11% of r²SCAN+rVV10's value. RPBE, without dispersion, has the same sign as r²SCAN+rVV10.", "zero_point_term_to_add_eV": {"r²SCAN+rVV10": 0.09}}, {"quantity": "reaction energy", "definition": "The energy of the path's end less that of the reactants apart. It's negative where the step releases energy. The product is the minimum in which this path ends, and may not be the lowest.", "eV": {"r²SCAN+rVV10": 1.53, "HSE06-D3(BJ)": 1.75, "rev-vdW-DF2": 1.71, "RPBE": 2.5}, "agreement": "The slab's 3 methods with dispersion agree on the sign, and span 0.22 eV, or 14% of r²SCAN+rVV10's value. RPBE, without dispersion, has the same sign as r²SCAN+rVV10.", "zero_point_term_to_add_eV": {"r²SCAN+rVV10": 0.1}}, {"quantity": "reaction energy to the lowest product found", "definition": "The same equation's energy, to the lowest product of a separate search over sites and conformers, which a learned potential proposed and DFT relaxed. No path to that product is given. This case's series take this value. Its route or site: directly. In it C83 is bonded to H134, Si71, Si95 and Si86; Si85 is bonded to F133, O109, C73 and C82; F133 is bonded to Si85; H134 is bonded to C83.", "eV": {"r²SCAN+rVV10": 1.33, "HSE06-D3(BJ)": 1.56, "rev-vdW-DF2": 1.5, "RPBE": 2.24}, "agreement": "The slab's 3 methods with dispersion agree on the sign, and span 0.23 eV, or 17% of r²SCAN+rVV10's value. RPBE, without dispersion, has the same sign as r²SCAN+rVV10."}], "rate_constants": {"about": "log₁₀ of rates in s⁻¹ over one saddle at one site, by harmonic transition-state theory. Each takes its method's energies, and r²SCAN+rVV10's quantum vibrations of the atoms that the zero-point terms cover, with those under 50 cm⁻¹ raised to that. The spread is that of the methods with dispersion. It isn't the whole error, since tunnelling, other paths, anharmonic motion and the other atoms' entropy are left out. None is given where a barrier is too low for the theory, or from a molecule that the method binds by under 3kT. They haven't been checked against measurements, and aren't rates of growth or etching.", "tables": [{"of": "From the gas over saddle 2. It's for a free site and an ideal gas at 1 Torr, and holds while adsorbed molecules mostly desorb again. None is given where they would mostly fill the site.", "rates": [{"celsius": 25, "log10_per_second": {"r²SCAN+rVV10": -38.8, "HSE06-D3(BJ)": -42.0, "rev-vdW-DF2": -40.9, "RPBE": -54.7}, "spread_in_decades": 3.2}, {"celsius": 250, "log10_per_second": {"r²SCAN+rVV10": -21.2, "HSE06-D3(BJ)": -23.1, "rev-vdW-DF2": -22.4, "RPBE": -30.3}, "spread_in_decades": 1.9}, {"celsius": 600, "log10_per_second": {"r²SCAN+rVV10": -11.8, "HSE06-D3(BJ)": -12.9, "rev-vdW-DF2": -12.5, "RPBE": -17.3}, "spread_in_decades": 1.1}]}, {"of": "From the adsorbed complex over saddle 2. The molecule can desorb instead, so this doesn't rank gases by how readily they react.", "rates": [{"celsius": 25, "log10_per_second": {"r²SCAN+rVV10": -37.0, "HSE06-D3(BJ)": -39.1, "rev-vdW-DF2": -38.3, "RPBE": -46.7}, "spread_in_decades": 2.1}, {"celsius": 250, "log10_per_second": {"r²SCAN+rVV10": -15.8, "HSE06-D3(BJ)": -17.0, "rev-vdW-DF2": -16.6, "RPBE": null}, "spread_in_decades": 1.2}, {"celsius": 600, "log10_per_second": {"r²SCAN+rVV10": -4.5, "HSE06-D3(BJ)": -5.3, "rev-vdW-DF2": -5.0, "RPBE": null}, "spread_in_decades": 0.8}]}, {"of": "Backwards from the path's end over saddle 2.", "rates": [{"celsius": 25, "log10_per_second": {"r²SCAN+rVV10": -1.2, "HSE06-D3(BJ)": -0.6, "rev-vdW-DF2": -0.2, "RPBE": -0.6}, "spread_in_decades": 1.0}, {"celsius": 250, "log10_per_second": {"r²SCAN+rVV10": 4.9, "HSE06-D3(BJ)": 5.2, "rev-vdW-DF2": 5.4, "RPBE": 5.2}, "spread_in_decades": 0.5}, {"celsius": 600, "log10_per_second": {"r²SCAN+rVV10": 8.1, "HSE06-D3(BJ)": 8.3, "rev-vdW-DF2": 8.4, "RPBE": 8.3}, "spread_in_decades": 0.3}]}]}, "notes": ["Where two minima follow each other on the path, the saddle between them wasn't located. They can differ in conformation or in bonding.", "No saddle was located between intermediate 1 and intermediate 2. But a chain of 33 DFT points joins them, in steps of at most 0.45 Å for an atom and 0.15 Å for a bond, and in r²SCAN+rVV10 its top lies at +1.14 eV, against +2.46 eV for saddle 2."], "states": {"about": "All of these are r²SCAN+rVV10's, unless a key names another method. An atom's number is its place in the cell, and a bonded neighbour is any atom within about 1.3 times the sum of the covalent radii, which at a saddle can be a mere contact. Energies count from the surface before the step, with any arriving gas far away. An imaginary wavenumber is from DFT's curvature along a direction that the optimiser's model gave, so its size is roughly a lower limit. Stiff vibrations are the harmonic ones above 1300 cm⁻¹, of the atoms around the reacting bonds alone. A slab's gap and edges are those of the whole thin slab at its k-points, surface states and underside included, so they aren't the material's own. Where a molecule has no bound empty level, its LUMO is a state of its box. The dipole is the whole cell's, and is positive where its positive end is on top. Bader's charges are from VASP's smooth valence density, in basins that critic2 found, and in tests lay up to 0.23 e from those of our DFT code (about 6% of Si's, and 10% of H's). ", "in_order": [{"state": "the surface before the step", "is": "a minimum", "lengths_Å": {"Si85–C82": 1.88}, "stiff_vibrations_per_cm": [3648], "bonded_neighbours_Å": {"C82": "Si94 1.87, Si96 1.88, Si85 1.88, Si70 1.89", "Si85": "O109 1.65, C73 1.87, C83 1.88, C82 1.88"}, "bader_charges_e": {"C82": -2.77, "Si85": 2.89}, "gap_eV": {"r²SCAN+rVV10": 2.78, "HSE06-D3(BJ)": 3.38}, "band_edges_from_the_vacuum_eV": {"r²SCAN+rVV10": {"highest_filled": -5.79, "lowest_empty": -3.01}, "HSE06-D3(BJ)": {"highest_filled": -6.29, "lowest_empty": -2.91}}, "dipole_e_Å": -0.86}, {"state": "the arriving gas", "is": "a molecule of HF", "lengths_Å": {"F133–H134": 0.92}, "stiff_vibrations_per_cm": [4055], "bonded_neighbours_Å": {"F133": "H134 0.92", "H134": "F133 0.92"}, "bader_charges_e": {"F133": -0.77, "H134": 0.77}, "homo_lumo_gap_eV": {"r²SCAN+rVV10": 9.72, "HSE06-D3(BJ)": 10.73}}, {"state": "the adsorbed complex", "is": "a minimum off the path, the lowest that was found with the gas whole, which may lie at another site", "energy_eV": -0.54, "lengths_Å": {"F133–H134": 0.97, "H134–O109": 1.49, "F133–H118": 1.67}, "stiff_vibrations_per_cm": [2983, 3404], "bonded_neighbours_Å": {"O109": "H110 0.98, Si85 1.67", "H118": "O117 0.98", "F133": "H134 0.97", "H134": "F133 0.97"}, "bader_charges_e": {"O109": -1.48, "H118": 0.7, "F133": -0.8, "H134": 0.76, "sum over the atoms from the gas": -0.04}, "gap_eV": {"r²SCAN+rVV10": 2.78, "HSE06-D3(BJ)": 3.38}, "dipole_e_Å": -1.1}, {"state": "the path's start", "is": "a minimum", "energy_eV": -0.33, "lengths_Å": {"Si85–F133": 3.65, "C82–H134": 3.59, "F133–H134": 1.02, "Si85–C82": 1.87}}, {"state": "saddle 1", "is": "a saddle", "energy_eV": 1.03, "lengths_Å": {"Si85–F133": 2.17, "C82–H134": 3.28, "F133–H134": 1.67, "Si85–C82": 1.88}, "angles_deg": {"H134–F133–Si85": 72, "C82–Si85–F133": 87, "F133–H134–C82": 58, "Si85–C82–H134": 43}, "stiff_vibrations_per_cm": [1626, 2294, 3588], "bonded_neighbours_Å": {"C82": "Si94 1.87, Si85 1.88, Si96 1.90, Si70 1.92", "Si85": "O109 1.79, C82 1.88, C73 1.89, C83 1.92, F133 2.17", "F133": "Si85 2.17", "H134": "O109 0.97"}, "bader_charges_e": {"C82": -2.73, "Si85": 2.86, "F133": -0.84, "H134": 0.72, "sum over the atoms from the gas": -0.12}, "gap_eV": {"r²SCAN+rVV10": 2.77, "HSE06-D3(BJ)": 3.37}, "dipole_e_Å": -0.75, "other_bonds_since_the_reactants": "O109–H134 formed"}, {"state": "intermediate 1", "is": "a minimum", "energy_eV": 0.97, "lengths_Å": {"Si85–F133": 1.84, "C82–H134": 3.39, "F133–H134": 1.9, "Si85–C82": 1.89}, "other_bonds_since_the_reactants": "O109–H134 formed"}, {"state": "intermediate 2", "is": "a minimum", "energy_eV": 0.85, "lengths_Å": {"Si85–F133": 1.75, "C82–H134": 2.65, "F133–H134": 3.16, "Si85–C82": 1.97}, "other_bonds_since_the_reactants": "O109–H134 formed"}, {"state": "saddle 2", "is": "a saddle", "energy_eV": 2.46, "lengths_Å": {"Si85–F133": 1.67, "C82–H134": 1.32, "F133–H134": 3.13, "Si85–C82": 2.42}, "angles_deg": {"H134–F133–Si85": 30, "C82–Si85–F133": 156, "F133–H134–C82": 123, "Si85–C82–H134": 51}, "imaginary_wavenumber_per_cm": 966, "stiff_vibrations_per_cm": [1679, 3488], "bonded_neighbours_Å": {"C82": "H134 1.32, Si96 1.86, Si94 1.87, Si70 1.88, Si85 2.42", "Si85": "F133 1.67, O109 1.73, C83 1.85, C73 1.86, C82 2.42, H134 1.89", "F133": "Si85 1.67", "H134": "O109 1.23, C82 1.32, Si85 1.89"}, "bader_charges_e": {"C82": -2.55, "Si85": 2.91, "F133": -0.87, "H134": 0.45, "sum over the atoms from the gas": -0.43}, "gap_eV": {"r²SCAN+rVV10": 2.74, "HSE06-D3(BJ)": 3.33}, "dipole_e_Å": -0.82, "other_bonds_since_the_reactants": "O109–H134 formed"}, {"state": "the path's end", "is": "a minimum", "energy_eV": 1.53, "lengths_Å": {"Si85–F133": 1.62, "C82–H134": 1.08, "F133–H134": 3.49, "Si85–C82": 2.86}, "stiff_vibrations_per_cm": [3184, 3626], "bonded_neighbours_Å": {"C82": "H134 1.08, Si70 1.85, Si96 1.85, Si94 1.86", "Si85": "F133 1.62, O109 1.64, H134 1.88, C83 1.88, C73 1.89", "F133": "Si85 1.62", "H134": "C82 1.08, Si85 1.88"}, "bader_charges_e": {"C82": -2.0, "Si85": 2.97, "F133": -0.86, "H134": -0.14, "sum over the atoms from the gas": -1.0}, "gap_eV": {"r²SCAN+rVV10": 2.73, "HSE06-D3(BJ)": 3.34}, "dipole_e_Å": -0.94, "other_bonds_since_the_reactants": "Si85–H134 formed"}]}, "structures": {"about": "Positions in Å of the reacting groups and the atoms that hold them, with the vacuum along +z. The minima and saddles are r²SCAN+rVV10's. The slab is periodic in its plane, so two bonded atoms may be printed a cell apart.", "the path's start": "Si70 7.10 3.07 12.77; C73 9.76 4.60 14.70; C82 7.11 3.08 14.68; C83 7.10 6.17 14.64; Si85 7.98 4.64 15.25; Si94 5.32 3.06 15.28; Si96 7.99 1.53 15.28; O109 7.88 4.76 16.92; F133 8.82 3.28 18.53; H134 8.41 3.98 17.91", "saddle 1": "Si70 7.10 3.08 12.80; C73 9.77 4.61 14.74; C82 7.10 3.07 14.72; C83 7.10 6.15 14.67; Si85 7.99 4.60 15.37; Si94 5.32 3.06 15.28; Si96 7.98 1.49 15.31; O109 7.52 5.14 17.01; F133 8.78 3.32 16.93; H134 7.76 4.43 17.64", "saddle 2": "Si70 7.10 3.08 12.81; C73 9.81 4.62 14.71; C82 7.05 2.98 14.69; C83 7.12 6.22 14.72; Si85 8.18 4.95 15.55; Si94 5.25 3.01 15.22; Si96 8.00 1.47 15.23; O109 7.53 4.08 16.89; F133 8.82 5.94 16.74; H134 7.16 3.41 15.93", "the path's end": "Si70 7.06 3.01 12.69; C73 9.78 4.66 14.81; C82 7.00 2.89 14.54; C83 7.15 6.24 14.80; Si85 8.25 5.11 15.82; Si94 5.29 3.04 15.26; Si96 8.01 1.51 15.25; O109 7.53 4.11 16.89; F133 8.87 6.04 17.00; H134 7.51 3.83 14.67"}, "run_times": ["search for the step's paths with the learned potential PET-MAD and D3(BJ) (134 atoms): 3,118 s on 16 vCPUs (Intel Xeon).", "starts for a second search with the learned potential PET-MAD and D3(BJ) (134 atoms): 388 s on 8 vCPUs (AMD EPYC).", "searches for saddles and their ends with a learned potential, and not DFT (134 atoms): 116 s on one shared H100.", "single points on a second search's paths with the learned potential PET-MAD and D3(BJ) (134 atoms): 65 s on 4 vCPUs (AMD EPYC).", "search for the lowest product with the learned potential PET-MAD and D3(BJ) (134 atoms): 654 s on 16 vCPUs (AMD EPYC).", "first guesses at the step's saddles with the learned potential PET-MAD and D3(BJ) (134 atoms): 401 s on 16 vCPUs (AMD EPYC).", "relaxations with a learned potential, and not DFT (134 atoms): 68 s on one shared H100.", "checks of the proposed structures with the learned potential PET-MAD and D3(BJ) (134 atoms): 23 s on 8 vCPUs (AMD EPYC).", "single points of a molecule or a capped cluster in HSE06-D3(BJ), ωB97M-V, r²SCAN+rVV10, in a triple-zeta basis, in PySCF (2 atoms): 10 s on 8 vCPUs (AMD EPYC)."]}